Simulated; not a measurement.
{"subject": "2H-MoSe₂ with As on 2.08% of the Se sites (6.7×10²⁰ cm⁻³)", "series": ["Dopants on 2.08% of the Se sites of 2H-MoSe₂ (6.7×10²⁰ cm⁻³)", "As on Se in 2H-MoSe₂"], "host": {"name": "2H-MoSe₂", "space_group": "P6_3/mmc", "conventional_vectors_ang": {"a": [3.305, 0.0, 0.0], "b": [-1.653, 2.863, 0.0], "c": [0.0, 0.0, 13.093]}, "about": "Its lattice was relaxed beforehand in our DFT code, with r²SCAN+rVV10. It's the bulk layered crystal, and not a monolayer. Where the cell has several layers, only one holds a dopant.", "conduction_edge_at": "0.54 of the way from Γ to K", "valence_edge_at": "Γ"}, "cell": {"about": "One neutral dopant in a periodic cell with the undoped lattice, so the dopants form an ordered array, all of them substitutional, with no pairs, clusters or compensating defects. It doesn't show whether so much can be dissolved, or how much of it would be active in a real sample. In particular, one neutral dopant can't form a negative DX centre by taking another's electron.", "formula": "Mo24Se47As", "nearest_dopants_apart_ang": 11.4, "vectors_ang": [[9.916, -5.725, 0.0], [0.0, -11.45, 0.0], [0.0, 0.0, -13.093]]}, "structure": {"method": "r²SCAN+rVV10 in VASP 6.6.1 (our patched build), on a k-mesh of 3×3×3, through Γ, with our own optimiser. PBEsol first relaxed 6 starts with no symmetry in a cell of 72 atoms: the dopant on its site, with its neighbours moved out or in, with a bond broken in either of two ways, and shaken. r²SCAN+rVV10 then relaxed the lowest few there, each with the symmetry that it nearly had, and the best once more with no symmetry and a bond stretched. A form with less symmetry is taken only if it's lower by about 0.03 eV. In r²SCAN+rVV10, a dopant whose valence differs from the replaced atom's began with a moment, and unless one is given lost it, or was lower without it. A hybrid's own relaxation, which wasn't run, might trap a carrier that this leaves free.", "site": "Se site, beside 3 Mo", "point_group": "3m", "keeps_the_site's_symmetry": true, "dopant's_move_ang": 0.02, "bonds_ang": ["Mo 2.534", "Mo 2.534", "Mo 2.534"], "the_replaced_atom's_bonds_ang": ["Mo 2.530", "Mo 2.530", "Mo 2.530"], "atoms_near_the_dopant_ang": ["As 0.000 0.000 0.000", "Mo 1.647 -0.951 1.675", "Mo -1.647 -0.951 1.675", "Mo 0.000 1.902 1.675", "Se 1.645 -2.856 0.015", "Se -3.295 0.004 0.015", "Se -1.645 -2.856 0.015", "Se -1.651 2.852 0.015", "Se 1.651 2.852 0.015", "Se 3.296 0.003 0.015", "Se 0.000 0.000 3.333", "Se 1.649 -0.952 -3.194", "Se -1.649 -0.952 -3.194", "Se 0.000 1.904 -3.194", "Mo 3.316 1.914 1.667", "Mo -3.316 1.915 1.667", "Mo 0.000 -3.829 1.667"]}, "lattice_strain": {"method": "r²SCAN+rVV10 in VASP 6.6.1 (our patched build): the doped cell's stress, less the undoped cell's and corrected for the plane waves' cutoff and the forces left on its atoms, over the host's stiffness. This is the strain that would free the cell, to first order, averaged over the dopant's orientations. It includes the free carriers' own effect. The bands below are at the undoped lattice, and the gap's further change is the undoped host's under this strain, in r²SCAN+rVV10.", "known_error": "Against measured lattices, for 17 dopants in Si, Ge, diamond, GaAs, GaSb and two oxides, the median error in the strain over the dopants' density was 0.25 Å³, or 9%, with every sign right, which passed our check. In those oxides, Nb's in SrTiO₃ was 1% too large, and Sn's in In₂O₃ 37% too small. It has no layered host. ", "mean_linear_strain_percent": -0.16, "by_axis_percent": {"across c": 0.171, "along c": -0.822}, "linear_strain_over_the_dopants'_density_ang3": -2.38, "gap's_further_change_eV": -0.044}, "bands": {"method": "Each method is a self-consistent run in VASP 6.6.1 (our patched build) on the structure above, with a Gaussian smearing of 0.08 eV and no spin–orbit coupling. Our own script unfolds its orbitals by projecting them on the host's Bloch states. A doped cell's band edge is where most of the weight of the host's edge state has gone, so the dopant's own states may lie in the gap beyond it. Where the dopant splits degenerate states, an edge or valley is the mean of those that fold onto one k-point of the cell. Changes are from the same cell with no dopant, and an edge's own shift is against the mean potential at the cores of the host's atoms beyond the dopant's neighbours. A share on an atom is that of the weight within all the atoms' spheres. Carriers count as free where over half of their orbital (or 35%, if that gives a whole number of them) lies on the host's few states nearest the edge, or nearly all on its nearest dozen, and the edge itself holds some. Two filled orbitals that share one such state evenly count as one. The plane waves reach 330 eV, with the PAW files As_GW, Mo_sv and Se_GW. The undoped host's Fermi surface for that many carriers comes from fine k-meshes of its primitive cell, in the same method, at 0 K, and gives the rigid bands' values. The unfolded band's shift and slope at 4 pairs of k-points then give the values with the dopant, and those with the same carriers in a uniform background in its place. Those points lie away from the array's Bragg planes, on HSE06's surface for the nearest of 0.5, 1, 2 or 3 carriers in the cell. An ordered array also slows an orbital just by mixing in the host's states that it folds nearby, as a random alloy wouldn't. So the slope is divided by that which the same mixture of up to 14 of the nearest would have in the rigid bands. The Fermi level and the edges keep the array's repulsion between those states, except among nearly level ones, whose mean is taken. The optical mass is ne²/ε₀ωp², with ωp unscreened, so a measured plasma edge lies lower by about √ε∞. It has no enhancement by phonons. None of these functionals has the carriers' dynamical screening, which narrows a real doped crystal's gap, and only the hybrid has part of their exchange.", "known_error": "The masses missed our check against measured plasma energies: for 10 pairs of host and dopant, HSE06's median error was 32%, and the meta-GGAs' 19 to 34%. In HSE06, Mo in In₂O₃ got no mass, and counts as a miss. P in Ge was within 1%, Sn in In₂O₃ about 10% too light, C in GaAs 45% too heavy, and Nb in SrTiO₃ 65% too light. Two labs' masses for Al in ZnO themselves differ by a factor of 1.8. The rise of the absorption edge, or of the Fermi level over the valence edge, missed our check: for 10 donors in oxides and GaN, HSE06's was always above the measured one, by a median of 0.24 eV, or 82%, and the meta-GGAs' by 0.23 to 0.29 eV. It had the right order in 39 of the 41 pairs of one lab's samples that differ by over 0.05 eV. The gap's narrowing by carriers missed our check: for Si in β-Ga₂O₃ and Zn in GaAs, HSE06 gave only about 12% of that inferred from measurements, and the meta-GGAs about 5%. In our tests on F in ZnO and Al in Si, a cutoff of 620 eV with finer grids moved the meta-GGAs' change of gap, Fermi level and mass by at most 1%. For Al in 54 atoms of Si, a finer k-mesh moved HSE06's by 3%, 1% and under 1%. The array's shape matters. For 147 dopants in two shapes of cell, scaled to one concentration, r²SCAN's change of gap differed by a median of 0.012 eV (28% of it), and for one in ten by over 0.04 eV, or more than its own size. Between two shapes of cell, for 120 donors and acceptors in r²SCAN, the dopant's effect on the Fermi level differed by a median of 0.006 eV (2% of its depth), and for one in ten by over 0.04 eV (9%). Its effect on the mass differed by under 4% of the mass for nine in ten. ", "HSE06, a screened hybrid": {"k_mesh": "2×2×2, shifted off Γ", "spin": "It was run without spin.", "outcome": "Each dopant gives 1 free hole to the host's valence band, or 6.7×10²⁰ cm⁻³.", "undoped_gap_eV": 1.388, "gap_change_eV": -0.1, "conduction_edge": {"shift_eV": 0.031, "weight_kept_percent": 99, "on_the_dopant_percent": 0.1}, "valence_edge": {"shift_eV": 0.131, "weight_kept_percent": 93, "on_the_dopant_percent": 3.4}, "next_valleys": [{"band": "conduction", "at": "0.25 of the way from K to H", "from_the_edge_when_undoped_eV": 0.17, "change_eV": -0.008}, {"band": "valence", "at": "K", "from_the_edge_when_undoped_eV": 0.272, "change_eV": 0.036}], "free_holes": {"with_the_dopant": {"fermi_level_below_the_valence_edge_eV": 0.305, "fermi_level_below_the_conduction_edge_eV": 1.593, "optical_mass_in_electron_masses": 0.889, "unscreened_plasma_energy_eV": 1.02}, "undoped_in_a_uniform_background": {"gap_change_eV": -0.033, "fermi_level_below_the_valence_edge_eV": 0.32, "optical_mass_in_electron_masses": 0.861, "unscreened_plasma_energy_eV": 1.04}, "undoped_with_rigid_bands": {"fermi_level_below_the_valence_edge_eV": 0.303, "optical_mass_in_electron_masses": 0.887, "optical_mass_by_axis": {"across c": 0.805, "along c": 1.12}, "unscreened_plasma_energy_eV": 1.02, "states_at_the_fermi_level_per_eV_cm3": 5e+21}}, "band_at_the_fermi_surface": {"slope_over_the_undoped_band's": 1.0, "at_each_pair_of_k_points": [1.01, 1.0, 1.0, 1.0], "with_only_the_seven_nearest_put_down_to_the_array": 0.93, "with_the_array's_own_slowing": 0.87, "weight_kept_percent": 79, "on_the_dopant_percent": 4.3, "mostly_in_its_shell": "p", "on_the_replaced_atom_when_undoped_percent": 0.5}}, "r²SCAN, a meta-GGA": {"k_mesh": "5×5×5, through Γ", "spin": "It was run without spin.", "outcome": "Each dopant gives 1 free hole to the host's valence band, or 6.7×10²⁰ cm⁻³.", "undoped_gap_eV": 0.998, "gap_change_eV": -0.054, "conduction_edge": {"shift_eV": 0.027, "weight_kept_percent": 98, "on_the_dopant_percent": 0.1}, "valence_edge": {"shift_eV": 0.081, "weight_kept_percent": 94, "on_the_dopant_percent": 3.2}, "next_valleys": [{"band": "conduction", "at": "0.25 of the way from K to H", "from_the_edge_when_undoped_eV": 0.179, "change_eV": -0.006}, {"band": "valence", "at": "K", "from_the_edge_when_undoped_eV": 0.323, "change_eV": -0.022}], "free_holes": {"with_the_dopant": {"fermi_level_below_the_valence_edge_eV": 0.262, "fermi_level_below_the_conduction_edge_eV": 1.206, "optical_mass_in_electron_masses": 1.02, "unscreened_plasma_energy_eV": 0.953}, "undoped_in_a_uniform_background": {"gap_change_eV": 0.009, "fermi_level_below_the_valence_edge_eV": 0.285, "optical_mass_in_electron_masses": 0.982, "unscreened_plasma_energy_eV": 0.972}, "undoped_with_rigid_bands": {"fermi_level_below_the_valence_edge_eV": 0.287, "optical_mass_in_electron_masses": 0.979, "optical_mass_by_axis": {"across c": 0.896, "along c": 1.2}, "unscreened_plasma_energy_eV": 0.973, "states_at_the_fermi_level_per_eV_cm3": 3.8e+21}, "rigid_bands'_change_with_spin_orbit_coupling": {"fermi_level's_depth_eV": 0.0, "optical_mass_percent": 0}}, "band_at_the_fermi_surface": {"slope_over_the_undoped_band's": 0.96, "at_each_pair_of_k_points": [0.99, 0.95, 0.96, 0.96], "with_only_the_seven_nearest_put_down_to_the_array": 0.9, "with_the_array's_own_slowing": 0.85, "weight_kept_percent": 78, "on_the_dopant_percent": 4.1, "mostly_in_its_shell": "p", "on_the_replaced_atom_when_undoped_percent": 0.5}}, "TASK, a meta-GGA made for band gaps": {"k_mesh": "5×5×5, through Γ", "spin": "It was run without spin.", "outcome": "Each dopant gives 1 free hole to the host's valence band, or 6.7×10²⁰ cm⁻³.", "undoped_gap_eV": 1.223, "gap_change_eV": -0.064, "conduction_edge": {"shift_eV": 0.024, "weight_kept_percent": 98, "on_the_dopant_percent": 0.1}, "valence_edge": {"shift_eV": 0.089, "weight_kept_percent": 94, "on_the_dopant_percent": 3.1}, "next_valleys": [{"band": "conduction", "at": "0.25 of the way from K to H", "from_the_edge_when_undoped_eV": 0.032, "change_eV": -0.002}, {"band": "valence", "at": "K", "from_the_edge_when_undoped_eV": 0.33, "change_eV": -0.028}], "free_holes": {"with_the_dopant": {"fermi_level_below_the_valence_edge_eV": 0.277, "fermi_level_below_the_conduction_edge_eV": 1.435, "optical_mass_in_electron_masses": 0.965, "unscreened_plasma_energy_eV": 0.98}, "undoped_in_a_uniform_background": {"gap_change_eV": 0.006, "fermi_level_below_the_valence_edge_eV": 0.304, "optical_mass_in_electron_masses": 0.93, "unscreened_plasma_energy_eV": 0.999}, "undoped_with_rigid_bands": {"fermi_level_below_the_valence_edge_eV": 0.305, "optical_mass_in_electron_masses": 0.927, "optical_mass_by_axis": {"across c": 0.854, "along c": 1.12}, "unscreened_plasma_energy_eV": 1.0, "states_at_the_fermi_level_per_eV_cm3": 3.7e+21}}, "band_at_the_fermi_surface": {"slope_over_the_undoped_band's": 0.96, "at_each_pair_of_k_points": [0.99, 0.96, 0.96, 0.96], "with_only_the_seven_nearest_put_down_to_the_array": 0.91, "with_the_array's_own_slowing": 0.86, "weight_kept_percent": 77, "on_the_dopant_percent": 3.8, "mostly_in_its_shell": "p", "on_the_replaced_atom_when_undoped_percent": 0.5}}, "LAK, a meta-GGA made for gaps and bonding": {"k_mesh": "5×5×5, through Γ", "spin": "It was run without spin.", "outcome": "Each dopant gives 1 free hole to the host's valence band, or 6.7×10²⁰ cm⁻³.", "undoped_gap_eV": 1.062, "gap_change_eV": -0.058, "conduction_edge": {"shift_eV": 0.028, "weight_kept_percent": 98, "on_the_dopant_percent": 0.1}, "valence_edge": {"shift_eV": 0.087, "weight_kept_percent": 94, "on_the_dopant_percent": 3.0}, "next_valleys": [{"band": "conduction", "at": "0.25 of the way from K to H", "from_the_edge_when_undoped_eV": 0.172, "change_eV": -0.002}, {"band": "valence", "at": "K", "from_the_edge_when_undoped_eV": 0.315, "change_eV": -0.019}], "free_holes": {"with_the_dopant": {"fermi_level_below_the_valence_edge_eV": 0.269, "fermi_level_below_the_conduction_edge_eV": 1.274, "optical_mass_in_electron_masses": 1.0, "unscreened_plasma_energy_eV": 0.961}, "undoped_in_a_uniform_background": {"gap_change_eV": 0.002, "fermi_level_below_the_valence_edge_eV": 0.293, "optical_mass_in_electron_masses": 0.969, "unscreened_plasma_energy_eV": 0.979}, "undoped_with_rigid_bands": {"fermi_level_below_the_valence_edge_eV": 0.292, "optical_mass_in_electron_masses": 0.968, "optical_mass_by_axis": {"across c": 0.896, "along c": 1.15}, "unscreened_plasma_energy_eV": 0.979, "states_at_the_fermi_level_per_eV_cm3": 3.9e+21}}, "band_at_the_fermi_surface": {"slope_over_the_undoped_band's": 0.96, "at_each_pair_of_k_points": [0.99, 0.96, 0.96, 0.96], "with_only_the_seven_nearest_put_down_to_the_array": 0.91, "with_the_array's_own_slowing": 0.86, "weight_kept_percent": 79, "on_the_dopant_percent": 3.7, "mostly_in_its_shell": "p", "on_the_replaced_atom_when_undoped_percent": 0.5}}, "agreement": "The methods agree on the number of free carriers. At the undoped lattice the gap narrows in HSE06, r²SCAN, TASK and LAK. Against the rigid bands', the optical mass changes by no more than 8% in HSE06, r²SCAN, TASK and LAK."}, "run_times": ["PBEsol relaxation of a doped cell in VASP, 6 runs (72 atoms): 628 to 2,112 s each on 8 vCPUs (AMD EPYC, Intel Xeon).", "r²SCAN+rVV10 relaxation of a doped cell in VASP, 2 runs (72 atoms): 1,520 to 2,495 s each on 32 vCPUs (Intel Xeon).", "r²SCAN bands of the doped cell in VASP (72 atoms): 1,535 s on 32 vCPUs (AMD EPYC).", "r²SCAN+rVV10 stress of the doped cell in VASP (72 atoms): 2,232 s on 32 vCPUs (AMD EPYC).", "r²SCAN+rVV10 stress of the undoped cell in VASP (72 atoms): 1,333 s on 32 vCPUs (AMD EPYC).", "r²SCAN bands of the undoped cell in VASP (72 atoms): 838 s on 32 vCPUs (AMD EPYC).", "r²SCAN bands of the undoped cell with carriers in a uniform background in VASP (72 atoms): 696 s on 32 vCPUs (AMD EPYC).", "TASK bands of the doped cell in VASP (72 atoms): 1,281 s on 32 vCPUs (AMD EPYC).", "TASK bands of the undoped cell in VASP (72 atoms): 1,360 s on 32 vCPUs (AMD EPYC).", "TASK bands of the undoped cell with carriers in a uniform background in VASP (72 atoms): 1,336 s on 32 vCPUs (AMD EPYC).", "LAK bands of the doped cell in VASP (72 atoms): 2,309 s on 32 vCPUs (AMD EPYC).", "LAK bands of the undoped cell in VASP (72 atoms): 1,387 s on 32 vCPUs (AMD EPYC).", "LAK bands of the undoped cell with carriers in a uniform background in VASP (72 atoms): 1,643 s on 32 vCPUs (AMD EPYC).", "HSE06 bands of the doped cell in VASP (72 atoms): 8,732 s on 32 vCPUs (Intel Xeon).", "HSE06 bands of the undoped cell in VASP (72 atoms): 7,641 s on 32 vCPUs (Intel Xeon).", "HSE06 bands of the undoped cell with carriers in a uniform background in VASP (72 atoms): 9,542 s on 32 vCPUs (AMD EPYC)."]}